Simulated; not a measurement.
{"formula": "Th2N2Se", "space_group": "P-3m1", "property": "elastic stiffness", "method": {"name": "r²SCAN, from the stresses under strains of about 1% with the atoms relaxed, at 0 K", "program": "dft", "known_error": "In our tests of r²SCAN on semiconductors and insulators without moments, the bulk modulus was typically 6% from the measured one (167 crystals), and the shear modulus 4%, mostly too high (57)."}, "notes": ["The constants are the independent ones, in Voigt's notation, with x along a and y in the plane of a and b.", "The first three moduli are a polycrystal's, as Hill's means of Reuss's and Voigt's bounds, and they give the sound speeds and the Debye temperature. The hydrostatic bulk modulus is a single crystal's, in the limit of zero pressure. The minimum conductivity is Cahill's estimate of what vibrations alone would carry in the same solid fully disordered, at high temperature, and isn't the crystal's.", "An elastically stable crystal can still have unstable vibrations.", "The values leave out spin–orbit coupling.", "The remaining notes are on the crystal's structure and ground state.", "The gap in r²SCAN is typically 20 to 30% too narrow, by our tests."], "caution": "The crystal's structure or ground state is in some doubt; see the notes after the results.", "structure": {"cell": {"a": 4.04, "c": 7.194}, "sites": [["Th", "2d", "1/3", "2/3", 0.2966], ["N", "2d", "1/3", "2/3", 0.6259], ["Se", "1a", 0, 0, 0]], "relaxed_in": "r²SCAN", "starting_structure": "a calculated one from the Materials Project"}, "values": {"bulk_modulus_GPa": 123, "shear_modulus_GPa": 63.3, "young_modulus_GPa": 162, "poisson_ratio": 0.28, "elastically_stable": true, "elastic_constants_GPa": {"C11": 208, "C12": 101, "C13": 73.7, "C33": 195, "C44": 73.8, "C14": -6.5}, "density_g_per_cm3": 9.32, "hydrostatic_bulk_modulus_GPa": 122, "bulk_modulus_bounds_GPa": [122, 123], "shear_modulus_bounds_GPa": [62.3, 64.3], "universal_anisotropy_index": 0.17, "bulk_over_shear_modulus": 1.94, "young_moduli_along_x_y_z_GPa": [149, 149, 160], "linear_compressibilities_along_x_y_z_per_TPa": [2.45, 2.45, 3.27], "longitudinal_sound_speed_km_per_s": 4.71, "transverse_sound_speed_km_per_s": 2.61, "mean_sound_speed_km_per_s": 2.9, "debye_temperature_K": 317, "minimum_lattice_thermal_conductivity_W_per_m_K": 0.74}, "measured": ["Measured: density 9.43 g/cm³ (Ce2O2S type, X-ray density, X-ray diffraction)."], "ground_state": {"method": "r²SCAN", "program": "dft", "energy_above_hull_meV_per_atom": 0, "magnetic_order": "none"}, "notes_on_the_results": {"notes": ["The remaining notes are on the crystal's structure and ground state.", "Learned potentials relaxed some other structures of this formula and put them higher, and DFT didn't calculate them, so one may still be lower."]}, "run_times": {"this_property": ["r²SCAN relaxation in a fixed cell for the elastic constants, 4 runs (5 atoms, 196 k-points, 4 steps): 14 to 22 s each on 4 vCPUs (AMD EPYC), summing to 76 s."]}}